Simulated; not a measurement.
{"step": "Ru(cymene)(chd)* → Ru(cyclo[C(CH(CH3)2)CHCHC(CH2)CHCH])(chd)* + H*", "covered_by": "H*, 16 in the cell, or 10.1 a nm²", "abbreviations": {"cymene": "p-cymene, C10H14", "chd": "1,3-cyclohexadiene, C6H8"}, "face": "Ru(0001)", "about": "Part of a network of reactions for the thermal atomic layer deposition of Ru on itself. The slab was cut from the crystal at rev-vdW-DF2's lattice (a = 2.711, c = 4.276 Å), and is 6.4 Å thick, with its lowest 50% of atoms held. In rev-vdW-DF2's tests of this slab with Cl, CO and an adatom, a finer k-mesh than the energies' moved an energy of adsorption by up to 0.01 eV (0.5%), a wider cell (where the site was the same) by 0.01 eV (0.6%), and more held layers by 0.07 eV (3.3%), where the percentages are of those energies' mean size.", "method": "Plane-wave PAW DFT in our DFT code. rev-vdW-DF2 made the structures and vibrations, from starts that learned potentials proposed, and r²SCAN+rVV10, optB88-vdW and RPBE are single points on those structures. optB88-vdW is close kin to rev-vdW-DF2, so their agreement shows little. RPBE has no dispersion, so it binds large fragments too weakly, to the slab and to each other. A star marks what is adsorbed. Energies are electronic, with no zero-point energy unless they say so. PET-MAD ran with D3 dispersion. The slab is Ru100, with its lowest 50 atoms held, in a cell of 1.59 nm² by 27.5 Å, with a dipole correction. Its k-mesh is 2×2 shifted for structures and 3×3 shifted for energies, which are extrapolated from a Gaussian smearing of 0.2 eV. Each energy had a search for lower electronic states. rev-vdW-DF2's also tested for a magnet, and the other methods have spin only where it found one. In a bond or a structure the slab's atoms are marked (s) and the layer's (l), and z is from the slab's highest atom under the layer alone. Atoms count as bonded within 1.22 times the sum of their covalent radii plus 0.1 Å, and hollows of different stacking aren't told apart. Wavenumbers are with the slab held still, so by the reduced mass the stretch of a bond to one of its atoms is too low, by up to about half where that atom is much the lighter. The layer is held still too, so the stretch of a heavy atom's bond to one of its light atoms can be several times too low. The layer's copies are spectators, and whatever the equation names is added to them. Every structure has that same count, which stay whole on the slab but are arranged anew, and its energy is taken against the layer alone, as its own search arranged it, which needn't be the lowest way. What is added can squeeze the spectators into the rest of a small cell, which can cost more than on a wide face at this coverage. Only a metal atom that is added, bare or in a complex, may bond to spectators, and not if one of its ligands is their like. Any other bond to one counts as another species, and so as another step. Whether such a layer would form, or last at a process's temperature, isn't tested here. Each reactant and product is at its lowest found, in a cell of its own with the whole layer. But Ru(cymene)(chd)* was sought by landing the free molecule, so a lower form may lie behind a barrier. A path may pass through such a form, and the values still count from the given one.", "the_layer_alone_in_rev-vdW-DF2": {"copies_by_their_bonds": {"H to 3 Ru": 16}}, "search": "The learned potential PET-MAD began 18 scans and 40 guesses with the bonds half made, tried tops in 64 further arrangements of the spectators, and refined the lowest. DFT tried 3 of its lowest paths, and a lower one may exist. Moves between sites, of the spectators too, are taken to be faster than the step.", "known_errors": ["Against 15 barriers of small molecules on Ru, Rh, Ir and NiAl, derived from measurements (three are those of functionals that match molecular beams, one of them RPBE), the mean absolute error was 0.41 eV (46% of the mean size) in rev-vdW-DF2, 0.50 (55%) in r²SCAN+rVV10, 0.35 (39%) in optB88-vdW and 0.16 (18%) in RPBE. On average rev-vdW-DF2 put the 7 from the gas 0.56 eV (77%) too low, the 5 splittings on the surface 0.29 eV (31%) too low and the 3 recombinations 0.28 eV (22%) too high. In rev-vdW-DF2, 29 differences between them of over 0.2 eV (0.87 on average) were 58% off, and 86% had the right sign. So rev-vdW-DF2 missed our pass mark (0.2 eV and 25%, with differences under 50% off and 85% right in sign). RPBE met it. Trends between faces are barely tested. No measured case had a halogen, a precursor or a large ligand, or was on Mo or a silicide.", "In all 26 whole reactions that were checked against tabulated enthalpies (of metal halides, carbonyls and RuO₄), all four methods put the way from the gaseous precursor to the film too far uphill, by a mean 1.6 to 1.9 eV a molecule (47% to 57% of the mean size). Their spread doesn't show this error, and how it's shared among the steps is unknown.", "That check is of clean faces. Among spectators only two values were checked, water's binding among O on Ru and CO's barrier to burning among O on Rh (with 0.44 of a layer, against the measured 0.5), and the mean absolute error was 0.18 eV (20% of the mean size) in rev-vdW-DF2, 0.33 (37%) in r²SCAN+rVV10, 0.18 (21%) in optB88-vdW and 0.27 (30%) in RPBE. These are too few for a pass.", "A lower arrangement may exist. A fragment that is no step's reactant has seldom had such a start.", "Of 161 random states and tops on covered faces, a search twice as long from another seed found one lower by over 0.1 eV for 29 (18%), by 1.12 eV at most, and only a higher one for 25. It found one for 1 of the 2 that had none.", "In 14 random cases with no spin in the narrower cells, VASP's r²SCAN+rVV10 gave the saddles' heights over their two ends within 0.008 eV of this program's on average (1.0% of their mean size), and 0.04 eV at worst."], "outcome": "The top is a saddle that was converged on DFT's forces, with a negative curvature along its mode. DFT relaxations from its two sides gave the structures before and after it. Those could stop at 0.05 eV/Å, so either may be a shelf and no true minimum.", "top_above_the_reactants_eV": {"covered": {"rev-vdW-DF2": 0.37, "r²SCAN+rVV10": 0.39, "optB88-vdW": 0.44, "RPBE": 0.34, "range": "0.10 eV, 26% of their mean size (0.07 eV without RPBE)"}, "clean": {"rev-vdW-DF2": 0.35, "r²SCAN+rVV10": 0.37, "optB88-vdW": 0.42, "RPBE": 0.42}}, "top_above_the_free_molecule_eV": {"covered": {"rev-vdW-DF2": -1.04, "r²SCAN+rVV10": -1.5, "optB88-vdW": -0.96, "RPBE": 1.84, "range": "3.34 eV, 250% of their mean size (0.54 eV without RPBE)", "signs": "differ, but only by RPBE's"}, "clean": {"rev-vdW-DF2": -1.49, "r²SCAN+rVV10": -1.97, "optB88-vdW": -1.34, "RPBE": 1.45}}, "rise_of_the_top_from_the_clean_face_eV": {"rev-vdW-DF2": 0.45, "r²SCAN+rVV10": 0.47, "optB88-vdW": 0.38, "RPBE": 0.39, "range": "0.09 eV, 21% of their mean size (0.09 eV without RPBE)", "signs": "agree"}, "rates": {"about": "By transition-state theory, at kT/h over the highest in free energy of the top and the two sides, with no tunnelling, diffusion or count of equivalent paths. Where two fragments meet, a constant is per site, and is to be multiplied by both coverages. The adsorbate's atoms vibrate harmonically on a rigid slab, with imaginary modes and those under 50 cm⁻¹ raised to that, which understates the entropy of what is loosely bound. They leave out the layer's own vibrations and the entropy of its arrangements. The products apart have no energy here, so no rise to them is counted.", "°C": [200, 300, 400], "forward": {"rev-vdW-DF2_zero_point_change_to_the_top_eV": -0.12, "rev-vdW-DF2_prefactor_over_the_top_at_300_°C_per_s": "6.5e+12", "log10_rate_constant_per_s": {"rev-vdW-DF2": [10.1, 10.6, 11.0], "r²SCAN+rVV10": [10.0, 10.5, 10.9], "optB88-vdW": [9.4, 10.0, 10.5], "RPBE": [10.5, 10.9, 11.3], "range": [1.1, 0.9, 0.8], "range_without_RPBE": [0.7, 0.6, 0.5]}}, "from_the_gas": {"about": "Of an ideal gas that is trapped at every collision, and then either leaves or takes this step, on 15 sites a nm². It assumes a free way to where the path begins, which may be a ready hole in the layer, so the real chance may be orders of magnitude lower.", "collisions_per_site_and_s_at_10_Pa": [4500.0, 4100.0, 3800.0], "log10_chance_per_collision_if_the_way_in_is_free": {"rev-vdW-DF2": [0.0, 0.0, 0.0], "r²SCAN+rVV10": [0.0, 0.0, 0.0], "optB88-vdW": [0.0, 0.0, 0.0], "RPBE": [-24.0, -20.7, -18.4], "range": [24.0, 20.7, 18.4], "range_without_RPBE": [0.0, 0.0, 0.0]}}}, "in_rev-vdW-DF2": {"apart": {"Ru(cymene)(chd)*": "C to 1 Ru (×3); H to 1 Ru", "H*": "H to 3 Ru"}, "along_the_path": {"before": {"eV_against_the_top_on_the_structures_mesh": -0.16, "parting_C2–H5_Å": 1.14, "bonded": "H to 1 Ru; C to 1 Ru (×2)"}, "top": {"eV_against_the_top_on_the_structures_mesh": 0.0, "parting_C2–H5_Å": 1.43, "bonded": "C to 1 Ru (×3); H to 1 Ru"}, "after": {"eV_against_the_top_on_the_structures_mesh": -0.64, "parting_C2–H5_Å": 2.44, "bonded": "C to 1 Ru (×3); H to 3 Ru"}}, "at_the_top": {"bonds_to_the_slab_Å": {"C2–Ru(s)": [2.31], "H5–Ru(s)": [1.72], "C7–Ru(s)": [2.31], "C24–Ru(s)": [2.28]}, "own_bonds_Å": {"Ru1–C6": 2.28, "C2–C6": 1.47, "Ru1–C7": 2.27, "C6–C7": 1.46, "Ru1–C9": 2.19, "C7–C9": 1.45, "Ru1–C11": 2.29, "C9–C11": 1.45, "C11–C12": 1.53, "C12–C14": 1.53, "C12–C18": 1.53, "Ru1–C22": 2.24, "C11–C22": 1.44, "Ru1–C24": 2.3, "C6–C24": 1.46, "C22–C24": 1.47, "Ru1–C26": 2.14, "Ru1–C28": 2.13, "C26–C28": 1.43, "Ru1–C30": 2.15, "C28–C30": 1.44, "C30–C32": 1.52, "C32–C35": 1.54, "Ru1–C38": 2.16, "C26–C38": 1.43, "C35–C38": 1.52}, "bader_charge_e": -0.09, "bader_charges_e": {"Ru1": 0.63, "C2": -0.11, "C6": -0.1, "C7": -0.18, "C9": -0.1, "C11": -0.11, "C12": 0.06, "C14": 0.02, "C18": 0.02, "C22": -0.14, "C24": -0.18, "C26": -0.1, "C28": -0.1, "C30": -0.11, "C32": 0.06, "C35": 0.06, "C38": -0.11}, "work_function_eV": {"the_layer_alone": 5.28, "with_it": 4.01}, "wavenumbers_cm-1": "867i 31 38 45 59 70 80 91 94 117 123 136 171 188 210 241 248 265 287 303 323 341 355 370 384 398 421 431 438 456 476 514 538 558 577 589 612 659 734 763 782 799 809 816 831 842 846 857 865 867 888 890 915 942 945 981 993 995 1006 1017 1054 1063 1081 1097 1098 1109 1112 1126 1162 1163 1183 1220 1223 1241 1249 1256 1283 1298 1300 1312 1344 1364 1368 1384 1389 1403 1412 1416 1416 1424 1439 1441 1444 1451 1463 1721 2638 2896 2910 2932 2944 2946 2949 2967 2996 3009 3011 3015 3019 3032 3040 3047 3050 3065 3080 3102 3104", "to_the_nearest_spectators_Å": ["H10–H(l) 2.33", "H13–H(l) 2.41", "H16–H(l) 2.45"], "structure_Å": "Ru1 0.00 0.00 4.09; C2 0.27 -2.72 2.28; H3 1.13 -2.99 2.92; H4 -0.63 -3.23 2.64; H5 0.92 -3.57 1.33; C6 0.13 -1.26 2.19; C7 -1.20 -0.64 2.26; H8 -2.05 -1.29 2.48; C9 -1.33 0.78 2.53; H10 -2.34 1.16 2.70; C11 -0.20 1.68 2.55; C12 -0.38 3.14 2.98; H13 -0.42 3.75 2.03; C14 0.80 3.71 3.77; H15 0.62 4.77 3.97; H16 1.74 3.64 3.22; H17 0.91 3.19 4.73; C18 -1.71 3.41 3.69; H19 -1.82 2.79 4.59; H20 -2.58 3.23 3.03; H21 -1.76 4.47 3.99; C22 1.09 1.06 2.45; H23 1.99 1.65 2.63; C24 1.29 -0.37 2.22; H25 2.27 -0.80 2.48; C26 -0.16 0.78 6.08; H27 -0.54 1.78 6.26; C28 -1.04 -0.34 5.92; H29 -2.13 -0.22 5.98; C30 -0.39 -1.56 5.53; H31 -1.05 -2.38 5.21; C32 0.90 -1.98 6.19; H33 0.69 -2.42 7.18; H34 1.37 -2.79 5.60; C35 1.86 -0.78 6.32; H36 2.79 -0.97 5.75; H37 2.18 -0.64 7.37; C38 1.22 0.49 5.81; H39 1.89 1.35 5.73; Ru(s) 0.12 -2.86 -0.02; Ru(s) -1.27 -0.50 -0.04; Ru(s) 1.48 -0.49 -0.04; H(l) -3.94 1.06 1.02; H(l) -1.26 5.76 1.03; H(l) 2.79 3.41 1.02"}}, "notes": ["In RPBE the reactant lies above the free molecule at this structure, so barriers and rates from that state mean little there."], "doubts": ["The barrier to getting through the layer from the gas has no estimate here, and may be what limits this step."], "run_times": ["a search for a fragment's layers with the learned potential PET-MAD (138 atoms): 2,236 s on 16 vCPUs (AMD EPYC).", "anneals by molecular dynamics, and relaxations with a learned potential, and not DFT (116 atoms): 110 s on one shared H100.", "relaxations with a learned potential, and not DFT (116 atoms): 1 s on one shared H100.", "rev-vdW-DF2 relaxation of a slab in our DFT code, 5 runs (116 atoms): 65 to 473 s each on 16 vCPUs (AMD EPYC, Intel Xeon).", "rev-vdW-DF2 single point on a slab in our DFT code, with a search for lower electronic states, 4 runs (116 to 155 atoms): 39 to 1,196 s each on 16 vCPUs (AMD EPYC).", "a search for a fragment's poses with the learned potential PET-MAD (139 atoms): 688 s on 16 vCPUs (AMD EPYC).", "a search for a step's saddles with the learned potential PET-MAD, 2 runs (139 to 155 atoms): 1,755 to 2,469 s each on 16 vCPUs (AMD EPYC).", "a search for a fragment's poses among spectators with the learned potential PET-MAD (155 atoms): 618 s on 16 vCPUs (AMD EPYC).", "rev-vdW-DF2 search for a saddle and its ends in our DFT code, with the learned potential PET-MAD choosing the steps (155 atoms): 6,647 s on 16 vCPUs (Intel Xeon).", "r²SCAN+rVV10 single point on a slab in our DFT code, with a search for lower electronic states, 2 runs (116 to 155 atoms): 326 to 397 s each on 16 vCPUs (AMD EPYC).", "optB88-vdW single point on a slab in our DFT code, with a search for lower electronic states, 2 runs (116 to 155 atoms): 128 to 348 s each on 16 vCPUs (AMD EPYC, Intel Xeon).", "RPBE single point on a slab in our DFT code, with a search for lower electronic states, 2 runs (116 to 155 atoms): 71 to 93 s each on 16 vCPUs (AMD EPYC).", "rev-vdW-DF2 force constants of an adsorbate by finite differences in our DFT code, 7 runs (155 atoms): 1,448 to 3,041 s each on 16 vCPUs (AMD EPYC, Intel Xeon)."]}